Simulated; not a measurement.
{"formula": "ZnO", "space_group": "P6_3mc", "property": "the optical frequencies, with the atoms that move in each", "method": {"name": "lattice dynamics at Γ, starting from the crystal as relaxed in revPBE", "program": "our DFT code", "run_in": "revPBE", "as_run": ["Our DFT code calculated the vibrations at Γ by perturbation theory in revPBE, for the relaxed crystal."], "in_general": "The harmonic frequencies at the zone centre of the primitive cell are calculated in the ground state's own method and magnetic order, for a metal or an insulator. They leave out the longitudinal shift, anharmonicity and the rest of the zone, so they can't show that a crystal is stable. Against 15 or more crystals' measurements, r²SCAN's and HSE06's highest frequency was typically 2 or 3% off, more if soft. Our DFT code gives the force constants, or VASP the forces on displaced atoms, from which our own scripts take them. The scripts impose the crystal's symmetry and the acoustic sum rule, and find the modes."}, "notes": ["Our DFT code calculated the vibrations at Γ by perturbation theory in revPBE, for the relaxed crystal."], "values": {"lowest_optical_vibration_at_Γ_in_cm⁻¹": 91, "highest_vibration_at_Γ_without_the_longitudinal_shift_in_cm⁻¹": 496}, "structure": {"cell": {"a": 3.307, "c": 5.336}, "sites": [["Zn", "2b", "1/3", "2/3", 0], ["O", "2b", "1/3", "2/3", 0.3793]], "relaxed_in": "revPBE", "starting_structure": "a measured one from the Crystallography Open Database"}, "notes_on_the_results": {"notes": ["Optical vibrations at Γ in cm⁻¹, each with the element that has the largest share of its kinetic energy: 91 (×2, 87% Zn), 239 (99% Zn), 330 (80% O), 352 (×2, 80% O), 381 (×2, 87% O), 496 (99% O). In a polar crystal these are the transverse frequencies.", "Each element's frequency in cm⁻¹, if one of its atoms moved in every primitive cell, all in step, with the other atoms held, as a root mean square over sites and directions: Zn 174 and O 362. That leaves out the forces between an atom and its own copies, the nearest 3.3 Å away, so an atom that moved alone could be far faster. The root mean square of all the frequencies at Γ, with the three acoustic ones as zero, is 284 cm⁻¹."]}, "run_times": {"this_calculation": ["Our DFT code, revPBE DFPT Γ-point phonons with their ground state (4 atoms, 847 k-points): 34 s on 4 vCPUs (Intel Xeon)."]}}